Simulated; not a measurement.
{"material": "W", "structure_type": "bcc", "space_group": "Im-3m (229)", "method": "Plane-wave PAW DFT, on a perfect, fully ordered crystal. r²SCAN, PBEsol and RPBE each relaxed it at 0 K within its space group, and searched its primitive cell for a lower electronic or magnetic state. Each keeps its own lattice. The main method is r²SCAN, whose lattice and moments any further method takes, with no such search. Spin–orbit coupling is left out unless it's named. The linearised Boltzmann equation was solved with harmonic phonons and their couplings from density-functional perturbation theory. It leaves out thermal expansion, anharmonicity, defects, and scattering by other electrons or by spins. A mean resistivity is that of the mean conductivity. A mean free path is the Fermi surface's ρλ over the resistivity, unless it's weighted by the current.", "lab_check": "This method passed its lab check on elemental metals. At room temperature the main method differed from the measured phonon-limited resistivities of 7 nonmagnetic cubic metals by 8% on average (6 too low), and gave no value for one hexagonal one. In the one magnet, whose scattering by spins it leaves out, it was 55% too low. It differed from less certain values for Ru by 13% on average (all too low).", "conventional_cell_by_method": {"r²SCAN": {"a_A": 3.169}, "PBEsol": {"a_A": 3.1544}, "RPBE": {"a_A": 3.1972}}, "primitive_cell_in_r²SCAN": {"vectors_A": [[-1.5845, 1.5845, 1.5845], [1.5845, -1.5845, 1.5845], [1.5845, 1.5845, -1.5845]], "fractional_sites": [["W", 0.0, 0.0, 0.0]]}, "by_method": {"r²SCAN": {"resistivity_uohm_cm": {"295 K": 4.92, "373 K": 6.39, "673 K": 12.0}, "at_295_K": {"mean_free_path_nm": 18.0, "current_weighted_mean_free_path_nm": 19.9}, "on_the_0_K_Fermi_surface": {"electron_phonon_coupling": 0.254, "transport_coupling": 0.257, "log_mean_phonon_meV": 19.4, "squared_plasma_energy_eV2": 56.2}}, "PBEsol": {"resistivity_uohm_cm": {"295 K": 5.04, "373 K": 6.49, "673 K": 11.9}, "at_295_K": {"mean_free_path_nm": 15.7, "current_weighted_mean_free_path_nm": 17.6}, "on_the_0_K_Fermi_surface": {"electron_phonon_coupling": 0.299, "transport_coupling": 0.292, "log_mean_phonon_meV": 19.3, "squared_plasma_energy_eV2": 60.7}}, "RPBE": {"resistivity_uohm_cm": {"295 K": 5.54, "373 K": 7.16, "673 K": 13.3}, "at_295_K": {"mean_free_path_nm": 15.7, "current_weighted_mean_free_path_nm": 17.6}, "on_the_0_K_Fermi_surface": {"electron_phonon_coupling": 0.265, "transport_coupling": 0.267, "log_mean_phonon_meV": 18.4, "squared_plasma_energy_eV2": 53.0}}, "r²SCAN with spin–orbit coupling": {"resistivity_uohm_cm": {"295 K": 5.35, "373 K": 6.93, "673 K": 13.0}, "at_295_K": {"mean_free_path_nm": 19.1, "current_weighted_mean_free_path_nm": 21.2}, "on_the_0_K_Fermi_surface": {"electron_phonon_coupling": 0.227, "transport_coupling": 0.229, "log_mean_phonon_meV": 19.4, "squared_plasma_energy_eV2": 46.3}}}, "mean_resistivity_at_295_K": {"range_across_methods_as_percent_of_their_mean": 12.0, "over_copper's_in_the_same_functional": {"r²SCAN": 2.97, "PBEsol": 3.11, "RPBE": 2.97, "r²SCAN with spin–orbit coupling": 3.23}}, "convergence_in_r²SCAN_at_295_K": {"meshes": {"electrons": [24, 24, 24], "phonons": [6, 6, 6], "scattering": [24, 24, 24]}, "compared_with": {"electrons": [36, 36, 36], "phonons": [9, 9, 9], "scattering": [34, 34, 34]}, "largest_change_of_the_resistivity_along_an_axis_percent": 0.3}, "run_times": ["r²SCAN relaxation of the crystal, with a search for lower electronic states, in the DFT code (1 atoms): 16 s on 16 vCPUs (AMD EPYC).", "PBEsol relaxation of the crystal, with a search for lower electronic states, in the DFT code (1 atoms): 10 s on 32 vCPUs (AMD EPYC).", "RPBE relaxation of the crystal, with a search for lower electronic states, in the DFT code (1 atoms): 10 s on 32 vCPUs (AMD EPYC).", "r²SCAN phonons and phonon-limited resistivity, in the DFT code, 3 runs (1 atoms): 92 to 437 s each on 32 vCPUs (AMD EPYC).", "PBEsol phonons and phonon-limited resistivity, in the DFT code, 2 runs (1 atoms): 67 to 91 s each on 32 vCPUs (AMD EPYC).", "RPBE phonons and phonon-limited resistivity, in the DFT code, 2 runs (1 atoms): 68 to 81 s each on 32 vCPUs (AMD EPYC).", "r²SCAN with spin–orbit coupling phonons and phonon-limited resistivity, in the DFT code, 2 runs (1 atoms): 287 to 301 s each on 32 vCPUs (AMD EPYC)."]}